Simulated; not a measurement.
{"formula": "RbPaS3", "space_group": "Pm-3m", "property": "point defect", "of": {"defect": "interstitial Rb"}, "method": {"name": "HSE06 supercell at one k-point, with the atoms held where r²SCAN+rVV10 left them after a search in PBEsol, and corrected for its size", "program": "VASP 6.6.1, with our DFT code for the band gap and the permittivities, and pydefect 0.10.1 for the correction"}, "notes": ["Charges from +1 to −1 were calculated, in a supercell of 50 atoms whose images lie 11.7 Å apart. There, at one mean-value k-point, away from Γ, VASP relaxed seven defect structures with PBEsol, and then, with r²SCAN+rVV10, the best at each charge that the defect held. A relaxation stops, often at its first step in the second functional, once it is predicted to gain under 4 meV more in the first or 8 meV in the second, and that gain is counted. One that runs out of steps may have up to 50 meV left. The size correction (after Kumagai and Oba) uses a static permittivity of 26.", "Only its likeliest places were calculated, so a lower one may have been missed. Only the nearest neighbours are listed, so longer bonds may be left out.", "The remaining notes are on the crystal's structure and ground state.", "Few compounds of Pa have been made, so a missing competing phase is likelier than usual.", "The gap in r²SCAN+rVV10 is typically 20 to 30% too narrow, by our tests.", "With spin–orbit coupling a gap in r²SCAN+rVV10 is usually too narrow, so it needn't be nearer the real one than the gap without."], "caution": "Some of these results are doubtful; see the notes after them.", "values": {"host_band_gap_eV": 2.12, "stable_charges": [1, 0], "further_charges_may_be_stable": true, "transition_levels": [{"charges": "+1/0", "above_valence_band_eV": 1.55, "below_conduction_band_eV": 0.58}]}, "structure": {"cell": {"a": 5.238}, "sites": [["Rb", "1a", 0, 0, 0], ["Pa", "1b", 0.5, 0.5, 0.5], ["S", "3c", 0, 0.5, 0.5]], "relaxed_in": "r²SCAN+rVV10", "starting_structure": "a calculated one from the Open Quantum Materials Database"}, "ground_state": {"method": "r²SCAN+rVV10", "program": "our DFT code", "energy_above_hull_meV_per_atom": 0, "magnetic_order": "none"}, "notes_on_the_results": {"notes": ["VASP then ran HSE06 on two of the defect's structures and on the perfect cell, with the atoms held. Those are the states that were stable in r²SCAN or might become so, and the hybrid hasn't tested any other charge. The valence-band top is the perfect cell's highest level, moved by r²SCAN's step from its k-point to the true top, and the gap of 2.1 eV is HSE06's by our DFT code. These values leave out spin–orbit coupling, which narrows the ground state's gap by 0.28 eV.", "As the Fermi level rises through the gap, the defect's charge goes from +1 to 0. (+1/0) lies 1.55 eV above the valence-band top and 0.58 eV below the conduction-band bottom. No negative state was found to be stable in the gap (but no starting structure put a second electron into the first one's distortion).", "Counting from the valence-band top, the study from r²SCAN+rVV10's energies, in the same gap, has (+1/0) at 1.72 eV. That study's energy at a charge of 0 isn't plain r²SCAN's, whose self-interaction tends to spread a carrier. The trapped electron's energy is taken from its orbital, as calculated in the same structure without that carrier.", "At a charge of +1, it has 1 Rb at 2.93 Å and 4 S at 3.11 Å, and one Rb atom has moved 1.5 Å away from it. At a charge of 0, with one unpaired electron and 91% of the atoms' spin on one Pa, it has 1 Rb at 2.94 Å and 4 S at 3.12 Å, and one Rb atom has moved 1.5 Å away from it.", "With self-interaction taken out, the study in r²SCAN traps an electron 0.40 eV from the conduction-band bottom, at a charge of 0. Methods can differ by half an eV or more on such a carrier, even on one structure.", "Much of the conduction-band bottom lies on Pa, whose 5f levels r²SCAN+rVV10 misplaces, so the defect's levels are less sure than usual."], "on_the_method": {"known_error": "This sort of defect wasn't checked systematically, but donors' levels deeper than 0.1 eV were 0.3 eV from measured ones on average, and anion vacancies' 0.5 eV."}}, "run_times": {"this_property": ["Our DFT code, r²SCAN single point, 2 runs (5 atoms): 4 s (54 k-points) and 6 s (256 k-points) on 4 vCPUs (AMD EPYC).", "Our DFT code, r²SCAN single point with band energies, 3 runs (5 atoms): from 4 s (54 k-points, bands at 9 k-points) to 6 s (128 k-points, bands at 4 k-points) on 4 vCPUs, summing to 16 s.", "Our DFT code, HSE06 single point (5 atoms, 54 k-points): 8 s on 16 vCPUs (Intel Xeon).", "Our DFT code, r²SCAN DFPT Γ-point phonons, permittivity and Born charges with their ground state (5 atoms, 5×5×5 k-mesh, 6×6×6 k-mesh for the field's response in a reduced basis, 10×10×10 k-mesh for the sum of the electric susceptibility): 2.3 min on 4 vCPUs (Intel Xeon).", "pydefect, finite-size charge corrections, 14 runs: 1 to 3 s each on 4 vCPUs (AMD EPYC), summing to 32 s.", "Its runs, timed or not, include those on the perfect crystal, and the semilocal search for the defect's structures."]}}